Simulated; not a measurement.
{"formula": "CsGa3", "space_group": "I-4m2", "property": "effective masses", "method": {"name": "r²SCAN without spin–orbit coupling or phonons, as the bare bands' conductivity masses, averaged over each edge's carriers at 300 K", "program": "The DFT code and BoltzTraP2 26.3.1", "known_error": "In our tests against HSE06 with spin–orbit coupling, r²SCAN's mean masses were 8% off for the electrons of 12 semiconductors and 13% off for the holes of nine, which were mostly too light."}, "notes": ["A carrier's mass is the harmonic mean over directions.", "The distance to the next band is the least at one k-point, among the states within 0.1 eV of the edge.", "Coordinates of k are in the reciprocal axes of the conventional cell."], "caution": "Some of these results are doubtful; see the notes after them.", "structure": {"cell": {"a": 6.396, "c": 15.265}, "sites": [["Cs", "2a", 0, 0, 0], ["Cs", "4f", 0, 0.5, 0.1274], ["Ga", "2b", 0, 0, 0.5], ["Ga", "8i", 0.2091, 0, 0.2253], ["Ga", "8i", 0.3077, 0, 0.389]], "relaxed_in": "r²SCAN", "starting_structure": "a calculated one from the Materials Project"}, "values": {"electron_mass_mₑ": 0.21, "electron_masses_by_direction_mₑ": {"in the ab plane": 0.18, "along c": 0.37}, "electron_density_of_states_mass_mₑ": 0.57, "effective_density_of_conduction_states_at_300_K_per_cm3": 1.1e+19, "conduction_bottom_at": "near k = (0.39, 0.39, 1)", "distance_to_the_next_conduction_band_eV": 0.6, "hole_mass_mₑ": 0.23, "hole_masses_by_direction_mₑ": {"in the ab plane": 0.17, "along c": 0.8}, "hole_density_of_states_mass_mₑ": 1.7, "effective_density_of_valence_states_at_300_K_per_cm3": 5.8e+19, "valence_top_at": "near k = (0.38, 0, 1)", "distance_to_the_next_valence_band_eV": 0.44}, "ground_state": {"method": "r²SCAN", "program": "dft", "energy_above_hull_meV_per_atom": 0, "magnetic_order": "none"}, "notes_on_the_results": {"notes": ["HSE06 puts the conduction bottom at zone-boundary point k = (0, 0, 1), so the electrons' masses may differ from these.", "The remaining notes are on the crystal's structure and ground state.", "In r²SCAN, a gap as narrow as this crystal's is often half the real one, or less."]}, "run_times": {"this_property": ["r²SCAN single point with band energies, 2 runs (12 atoms, 75 k-points): 11 s (bands at 1 k-point) and 23 s (bands at 27 k-points) on 4 vCPUs (AMD EPYC).", "r²SCAN single point with band energies, 5 runs (12 atoms, 75 k-points): from 25 s (bands at 249 k-points) to 49 s (bands at 320 k-points) on 16 vCPUs (AMD EPYC), summing to 3.0 min.", "BoltzTraP2, band interpolation and Boltzmann transport (12 atoms, 4 bands, 659 irreducible k-points): 15 s on 4 vCPUs (AMD EPYC).", "Together these used 50 vCPU-minutes."]}}